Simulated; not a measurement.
{"formula": "NaIO2F2", "space_group": "Cmcm", "property": "phonon spectrum", "method": {"name": "harmonic phonons by finite displacements in r²SCAN", "program": "The DFT code for the forces and phonopy 4.13 for the interpolation, with our own scripts for the force constants and sums", "known_error": "In our tests of r²SCAN on insulators without moments, the highest optical frequency at Γ, without any longitudinal shift, was typically 1.3% from the measured one (91 crystals) and the entropy at 298 K 1.2% (62), with nine in ten within about 6 and 4%, but one soft polar mode was 30% too low."}, "notes": ["The force constants are from frozen waves at 6 distinct wavevectors, on a superlattice that is at least 10 Å across. One further wave was calculated apart, and the interpolation doesn't use it.", "The LO–TO splitting is from Born charges and ε∞ found by perturbation theory with r²SCAN.", "The optical frequencies at Γ are without the shift of the longitudinal modes.", "The sums over the modes are given whether or not the crystal survives to each temperature, and leave out anharmonicity and thermal expansion.", "An instability between the calculated wavevectors could be missed, as could a weak one to a uniform strain.", "The Debye temperature is that of a Debye spectrum with the same mean frequency, and can lie far from the usual one, which rests on the sound waves.", "Wavevectors q are in the reciprocal axes of the conventional cell.", "The values leave out spin–orbit coupling.", "The remaining notes are on the crystal's structure and ground state.", "The gap of a halide in r²SCAN is typically 25 to 35% too narrow, by our tests."], "caution": "Some of these results are doubtful; see the notes after them.", "structure": {"cell": {"a": 6.965, "b": 7.29, "c": 7.343}, "sites": [["Na", "4a", 0, 0, 0], ["I", "4c", 0, 0.464, 0.25], ["O", "8f", 0, 0.3112, 0.0606], ["F", "8g", 0.2073, 0.9642, 0.25]], "relaxed_in": "r²SCAN", "starting_structure": "a measured one from the Crystallography Open Database"}, "values": {"has_imaginary_modes": false, "highest_frequency_cm-1": 884, "optical_frequencies_at_gamma_cm-1": [43, 66, 67, 91, 97, 118, 125, 125, 143, 163, 173, 188, 192, 208, 235, 237, 243, 247, 275, 287, 296, 320, 323, 371, 380, 394, 396, 437, 449, 808, 828, 857, 864], "highest_longitudinal_frequency_at_gamma_cm-1": 884, "frequencies_at_zone_boundary_cm-1": {"q = (1, 0, 0)": [23, 49, 52, 55, 68, 89, 89, 96, 102, 116, 123, 140, 159, 162, 175, 201, 212, 222, 228, 250, 258, 283, 285, 305, 312, 322, 368, 393, 410, 423, 449, 479, 817, 832, 842, 867], "q = (1, 0, 1/2)": [30, 30, 63, 63, 90, 90, 93, 93, 96, 96, 154, 154, 167, 167, 176, 176, 226, 226, 238, 238, 271, 271, 294, 294, 319, 319, 384, 384, 408, 408, 460, 460, 830, 830, 858, 858], "q = (0, 0, 1/2)": [41, 41, 52, 52, 57, 57, 86, 86, 109, 109, 169, 169, 176, 176, 186, 186, 214, 214, 242, 242, 287, 287, 291, 291, 322, 322, 385, 385, 387, 387, 442, 442, 838, 838, 878, 878], "q = (1/2, 1/2, 0)": [57, 58, 59, 65, 67, 80, 91, 94, 96, 121, 159, 169, 176, 177, 178, 188, 190, 196, 222, 237, 246, 288, 301, 307, 322, 324, 357, 396, 414, 437, 453, 490, 815, 829, 847, 868], "q = (1/2, 1/2, 1/2)": [60, 60, 63, 63, 88, 88, 92, 92, 103, 103, 161, 161, 178, 178, 188, 188, 195, 195, 228, 228, 275, 275, 301, 301, 323, 323, 378, 378, 421, 421, 466, 466, 831, 831, 861, 861]}, "dispersion_cm-1": {"(ζ, 0, 0)": {"ζ = 0": [0, 0, 0, 43, 67, 70, 91, 97, 118, 125, 125, 143, 173, 188, 192, 204, 208, 235, 237, 243, 247, 275, 287, 296, 320, 324, 371, 380, 396, 437, 449, 545, 808, 828, 857, 864], "ζ = 1/2*": [14, 45, 61, 68, 74, 75, 91, 95, 97, 125, 126, 160, 178, 179, 188, 197, 199, 212, 233, 243, 246, 277, 292, 308, 314, 328, 362, 400, 415, 435, 440, 523, 813, 829, 849, 864], "ζ = 1": [23, 49, 52, 55, 68, 89, 89, 96, 102, 116, 123, 140, 159, 162, 175, 201, 212, 222, 228, 250, 258, 283, 285, 305, 312, 322, 368, 393, 410, 423, 449, 479, 817, 832, 842, 867]}, "(0, ζ, 0)": {"ζ = 0": [0, 0, 0, 43, 66, 67, 91, 97, 118, 125, 125, 143, 163, 173, 192, 203, 212, 237, 243, 247, 252, 275, 287, 296, 320, 323, 380, 394, 396, 409, 439, 449, 808, 828, 857, 878], "ζ = 1/2": [17, 40, 57, 69, 74, 80, 82, 83, 114, 117, 137, 162, 172, 174, 176, 180, 189, 213, 237, 246, 251, 285, 299, 306, 311, 324, 378, 387, 408, 413, 443, 465, 815, 830, 848, 873], "ζ = 1": [23, 49, 52, 55, 68, 89, 89, 96, 102, 116, 123, 140, 159, 162, 175, 201, 212, 222, 228, 250, 258, 283, 285, 305, 312, 322, 368, 393, 410, 423, 449, 479, 817, 832, 842, 867]}, "(0, 0, ζ)": {"ζ = 0": [0, 0, 0, 43, 66, 67, 91, 97, 118, 125, 141, 163, 173, 174, 188, 192, 208, 235, 237, 243, 275, 287, 295, 296, 320, 323, 371, 380, 394, 396, 437, 449, 828, 857, 864, 884], "ζ = 1/4*": [22, 23, 46, 47, 60, 64, 82, 98, 111, 120, 153, 165, 172, 180, 187, 198, 200, 229, 238, 244, 279, 288, 293, 295, 320, 323, 375, 382, 391, 393, 438, 446, 831, 848, 871, 882], "ζ = 1/2": [41, 41, 52, 52, 57, 57, 86, 86, 109, 109, 169, 169, 176, 176, 186, 186, 214, 214, 242, 242, 287, 287, 291, 291, 322, 322, 385, 385, 387, 387, 442, 442, 838, 838, 878, 878]}}, "density_of_states": {"bin_width_cm-1": 50, "percent_of_modes": [4, 20, 5, 17, 10, 9, 8, 6, 7, 3, 0, 0, 0, 0, 0, 0, 7, 4]}, "mean_frequency_cm-1": 287, "mean_frequency_by_element_cm-1": {"Na": 184, "I": 198, "O": 425, "F": 246}, "debye_temperature_of_the_mean_frequency_K": 551, "widest_gap_cm-1": 263, "branch_groups": [{"branches": 26, "range_cm-1": [0, 328], "kinetic_energy_percent": {"F": 33, "O": 25, "Na": 23, "I": 19}}, {"branches": 6, "range_cm-1": [357, 545], "kinetic_energy_percent": {"F": 57, "O": 31, "I": 11}}, {"branches": 4, "range_cm-1": [808, 884], "kinetic_energy_percent": {"O": 89, "I": 11}}], "zero_point_energy_meV_per_atom": 53.4, "vibrational_free_energy_meV_per_atom": {"50 K": 53, "100 K": 49, "200 K": 34, "298 K": 10, "600 K": -102, "1000 K": -308}, "vibrational_entropy_J_per_K_mol_atoms": {"50 K": 3.5, "100 K": 9.4, "200 K": 19.7, "298 K": 27.4, "600 K": 42.9, "1000 K": 55.2}, "isochoric_heat_capacity_J_per_K_mol_atoms": {"50 K": 5.7, "100 K": 11.6, "200 K": 17.8, "298 K": 20.6, "600 K": 23.5, "1000 K": 24.4}, "isochoric_specific_heat_at_298_K_J_per_g_K": 0.562, "mean_on_site_force_constant_N_per_m": {"Na": 51, "I": 649, "O": 249, "F": 91}, "rms_displacement_along_one_axis_at_298_K_Å": null, "rms_displacement_along_one_axis_at_0_K_Å": null, "rms_displacement_by_axis_at_298_K_Å": null}, "ground_state": {"method": "r²SCAN", "program": "dft", "energy_above_hull_meV_per_atom": 0, "magnetic_order": "none"}, "notes_on_the_results": {"notes": ["No mode is imaginary at the wavevectors that were calculated. Between them the interpolation dips to 29i cm⁻¹ in a few modes, which is probably its own error. Calculated directly at q = (0, 1/2, 0), where it gave 29i, the lowest mode is 17 cm⁻¹. At its other dips, calculated directly, the lowest mode is 14 cm⁻¹ at q = (1/4, 0, 0).", "The zone's boundary is listed only where a wave doubles the cell. The softest mode there has 58% of its kinetic energy on I, 27% on F and 10% on Na, and moves the atoms mostly along a. F moves furthest.", "The displacements are unsettled and may be far off, and the sums at 50 to 200 K are less sure than the rest, since they rest on the longest waves, which the interpolation makes too soft.", "The dispersion's lines are in the reciprocal axes of the conventional cell, and run from Γ up to the wave that doubles the primitive cell. A point with * is interpolated, which is least sure for the lowest branches, and can make a real mode imaginary. At ζ = 0 the longitudinal modes have their shift for that direction. Here the interpolation may well make the lowest modes too soft."]}, "run_times": {"this_property": ["r²SCAN single point, 57 runs: from 7 s (12 atoms, 72 k-points) to 34 s (24 atoms, 32 k-points) on 4 vCPUs (AMD EPYC), summing to 22 min.", "r²SCAN single point, 13 runs: from 19 s (48 atoms, 18 k-points) to 73 s (96 atoms, 12 k-points) on 16 vCPUs (AMD EPYC), summing to 8.0 min.", "r²SCAN DFPT permittivity and Born charges with their ground state (12 atoms, 75 k-points, further k-points of its own for the field's response): 9 s on 16 vCPUs (AMD EPYC).", "phonopy, phonon spectrum and thermal properties from given force constants (12 atoms): 5 s on 4 vCPUs (Intel Xeon).", "phonopy, phonon density of states from given force constants (12 atoms): 2 s on 4 vCPUs (Intel Xeon).", "phonopy, phonon dispersion from given force constants (12 atoms): 1 s on 4 vCPUs (Intel Xeon).", "Together these used 3.7 vCPU-hours."]}}